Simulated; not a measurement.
{"material": "amorphous Zn₅₈Sn₄₂ oxide", "family": "amorphous oxide semiconductors", "design": {"base": "Sn", "second": "Zn", "second_percent": 58, "third": null, "third_percent": 0, "fourth": null, "fourth_percent": 0}, "nominal_atomic_percent": {"O": 58.68, "Sn": 17.36, "Zn": 23.97}, "method": "One cell of this glass, which learned potentials quenched from the melt and DFT then relaxed. One cell's values scatter about the glass's. Springs kept the hot anions from pairing. So fast a quench leaves more disorder than a real glass has, and the composition may really crystallise or unmix. VASP then calculated the cells in r²SCAN+rVV10 at one k-point, without spin. A cell counts as relaxed if no force is over 0.15 eV/Å. A learned potential proposes how the ions follow a strain or a field, and directions in which it slides are pinned. That can leave one cell's modulus a fifth too high. The moduli are Voigt's averages, an upper bound. Neighbours are counted within 1.32 times the cation's usual distance to its three nearest anions, and their means are over the cations. The mean bond length averages each kind of bond's median. The formation energy is from the elements' crystals and molecules, whose runs had their own cutoff and k-meshes, with no correction. The electrons' responses are plain r²SCAN's. ε∞ is from our DFT code, by perturbation theory on a 3×3×3 mesh, with the cells as VASP had relaxed them. The ions' part of κ is VASP's, with Born charges from a finite field at one k-point. The spectrum is VASP's, of independent electrons on a 3×3×3 mesh, with the empty bands raised by HSE06's shift. Tauc's line is fitted where α is 30,000 to 200,000 per cm, and no gap is given where it ends well below the cells' lowest transitions. The index is at 633 nm, from our DFT code's ε∞, with that spectrum's dispersion.", "check_against_measurements": {"summary": "Against measurements on dense films and bulk glasses of oxides and oxynitrides, this method's mean error, and its root-mean-square error in a change, were: density 1% low and 5% (45 cases); Young's modulus 18% low and 21% (29 cases); index 1% high and 3% (34 cases); dielectric constant κ 3% low and 37% (76 cases); Tauc gap 13% low and 23% (31 cases, and 1 with no value). Over amorphous materials of all sorts, they were 1% high and 2% for 50 bond lengths, and 1% high and 13% for 53 coordination numbers. No formation energy or thermal conductivity was compared. Those cases had ε∞ from VASP's finite field at one k-point, so the index and κ with our DFT code's ε∞ haven't been compared with measurements.", "properties": {"density": {"bar": "met", "least_change_taken_as_resolved": "12%"}, "Young's modulus": {"bar": "missed, with an error in a change of 21% (23% among films), against a bar of 11% and 64% for predicting no change", "least_change_taken_as_resolved": "26%"}, "refractive index": {"bar": "missed, with an error in a change of 4.1% among films, against a bar of 3.5% and 19% for predicting no change", "least_change_taken_as_resolved": "7%"}, "dielectric constant κ": {"bar": "missed, with an error in a change of 37% (45% among films), against a bar of 15% and 90% for predicting no change", "least_change_taken_as_resolved": "57%"}, "mean bond length": {"bar": "missed, with an error in a change of 2.7% among films, against a bar of 2% and 22% for predicting no change", "least_change_taken_as_resolved": "4%"}, "mean coordination number": {"bar": "missed, with an error in a change of 13% (15% among films), against a bar of 10% and 69% for predicting no change", "least_change_taken_as_resolved": "17%"}}}, "atoms_in_the_cell": {"O": 58, "Sn": 17, "Zn": 24}, "density_g_per_cm3": 6.277, "youngs_modulus_gpa": 125.257, "mean_coordination": 4.976, "mean_bond_length_angstrom": 2.029, "formation_energy_ev_per_atom": -1.679, "static_dielectric_constant": 14.052, "refractive_index": 2.162, "bulk_modulus_gpa": 122.335, "shear_modulus_gpa": 47.112, "electronic_dielectric_constant": 4.392, "hse06_gap_between_levels_at_gamma_ev": 2.041, "failures": [], "structure_from_the_learned_potential": {"cubic_cell_side_angstrom": 10.629, "positions_angstrom": {"O": [[6.247, 4.59, 3.904], [9.244, 3.146, 0.026], [4.172, 7.824, 0.842], [1.597, 7.102, 1.984], [8.703, 9.114, 10.076], [1.369, 2.058, 2.825], [5.224, 4.312, 9.779], [4.047, 2.138, 1.139], [1.856, 2.393, 8.259], [6.428, 7.445, 2.718], [4.255, 7.111, 8.78], [7.721, 7.852, 5.124], [2.618, 5.313, 4.555], [0.123, 7.87, 4.808], [3.448, 9.835, 8.761], [9.863, 8.468, 2.103], [7.795, 5.048, 8.719], [1.217, 2.583, 0.32], [3.577, 4.309, 7.039], [6.39, 1.859, 3.049], [8.178, 3.444, 5.948], [4.506, 10.391, 3.335], [5.616, 2.53, 6.109], [5.195, 6.06, 5.96], [6.65, 6.678, 0.039], [9.44, 1.727, 7.838], [1.579, 5.951, 7.253], [5.301, 8.899, 5.815], [0.035, 0.387, 9.777], [6.84, 1.847, 9.701], [2.725, 8.065, 6.351], [6.86, 4.085, 1.35], [0.903, 2.816, 5.459], [0.651, 4.516, 2.197], [1.178, 10.381, 7.153], [7.083, 0.36, 5.146], [1.532, 9.974, 1.256], [4.354, 1.816, 8.654], [1.239, 7.935, 9.582], [1.747, 9.936, 4.251], [9.796, 5.408, 5.502], [4.011, 5.003, 1.674], [4.053, 7.866, 3.606], [8.982, 2.876, 3.282], [8.752, 5.929, 2.887], [5.678, 10.005, 0.167], [9.473, 0.841, 1.736], [9.802, 0.615, 4.667], [6.49, 10.532, 7.975], [3.661, 0.565, 5.805], [7.366, 9.842, 2.557], [2.487, 5.206, 9.89], [4.058, 2.922, 3.957], [0.017, 4.242, 8.39], [6.87, 8.014, 8.125], [9.736, 6.259, 10.544], [9.149, 9.366, 6.81], [9.642, 6.836, 7.961]], "Sn": [[7.151, 9.333, 6.482], [10.32, 2.751, 1.761], [5.22, 3.38, 2.279], [8.171, 7.094, 9.354], [8.193, 0.841, 3.397], [5.28, 1.175, 4.623], [2.902, 0.78, 7.692], [3.527, 9.278, 4.917], [7.298, 3.733, 10.079], [5.469, 9.064, 2.007], [4.816, 4.199, 5.379], [10.168, 9.853, 0.695], [8.368, 4.532, 4.286], [0.595, 6.088, 9.112], [4.642, 6.1, 10.484], [0.029, 2.398, 9.281], [3.568, 6.395, 7.083]], "Zn": [[6.169, 1.78, 7.764], [0.956, 8.583, 3.099], [5.823, 7.302, 4.606], [1.029, 6.258, 5.278], [9.631, 2.132, 5.963], [1.503, 3.892, 6.924], [7.373, 10.473, 9.765], [3.573, 3.601, 8.945], [9.026, 4.657, 7.265], [9.913, 10.441, 8.124], [2.352, 1.121, 1.397], [0.088, 9.657, 5.58], [4.977, 1.162, 10.401], [7.197, 5.98, 1.756], [9.32, 7.305, 6.089], [2.318, 8.3, 0.534], [1.737, 3.732, 3.863], [10.399, 6.321, 1.773], [1.941, 8.773, 8.046], [2.168, 4.286, 0.931], [3.118, 6.355, 2.919], [5.195, 8.95, 8.847], [8.296, 8.163, 3.246], [1.175, 1.123, 4.474]]}}, "structure_relaxed_by_dft": {"cubic_cell_side_angstrom": 10.61, "positions_angstrom": {"O": [[6.215, 4.588, 3.891], [9.229, 3.144, 0.033], [4.172, 7.814, 0.848], [1.603, 7.078, 1.97], [8.684, 9.095, 10.055], [1.364, 2.041, 2.831], [5.217, 4.305, 9.763], [4.047, 2.13, 1.125], [1.847, 2.386, 8.253], [6.417, 7.435, 2.714], [4.242, 7.11, 8.778], [7.709, 7.829, 5.116], [2.659, 5.281, 4.561], [0.128, 7.837, 4.78], [3.423, 9.814, 8.751], [9.852, 8.452, 2.098], [7.771, 5.043, 8.69], [1.223, 2.577, 0.324], [3.561, 4.303, 7.039], [6.38, 1.852, 3.033], [8.143, 3.428, 5.941], [4.493, 10.375, 3.319], [5.596, 2.549, 6.081], [5.19, 6.047, 5.961], [6.635, 6.674, 0.038], [9.402, 1.737, 7.834], [1.572, 5.958, 7.246], [5.283, 8.879, 5.815], [0.046, 0.386, 9.751], [6.835, 1.845, 9.681], [2.714, 8.055, 6.338], [6.854, 4.076, 1.346], [0.894, 2.815, 5.457], [0.655, 4.503, 2.213], [1.168, 10.372, 7.125], [7.061, 0.352, 5.13], [1.541, 9.954, 1.26], [4.358, 1.806, 8.616], [1.208, 7.939, 9.578], [1.74, 9.915, 4.244], [9.791, 5.375, 5.487], [4.002, 4.989, 1.667], [4.034, 7.844, 3.611], [8.952, 2.874, 3.27], [8.737, 5.92, 2.894], [5.664, 9.98, 0.152], [9.461, 0.832, 1.726], [9.782, 0.607, 4.655], [6.49, 10.524, 7.957], [3.641, 0.574, 5.786], [7.359, 9.825, 2.541], [2.48, 5.209, 9.879], [4.034, 2.907, 3.931], [0.02, 4.236, 8.388], [6.849, 7.994, 8.103], [9.707, 6.245, 10.535], [9.132, 9.345, 6.796], [9.627, 6.823, 7.947]], "Sn": [[7.136, 9.312, 6.472], [10.306, 2.739, 1.764], [5.215, 3.371, 2.268], [8.153, 7.088, 9.334], [8.178, 0.843, 3.385], [5.265, 1.181, 4.61], [2.894, 0.78, 7.675], [3.518, 9.263, 4.91], [7.291, 3.732, 10.057], [5.47, 9.058, 1.999], [4.754, 4.204, 5.353], [10.158, 9.828, 0.682], [8.335, 4.521, 4.282], [0.591, 6.079, 9.108], [4.63, 6.088, 10.472], [0.026, 2.396, 9.272], [3.567, 6.395, 7.081]], "Zn": [[6.182, 1.792, 7.723], [0.975, 8.572, 3.076], [5.809, 7.277, 4.597], [1.04, 6.239, 5.276], [9.607, 2.12, 5.956], [1.501, 3.893, 6.923], [7.369, 10.473, 9.748], [3.569, 3.583, 8.935], [9.017, 4.639, 7.25], [9.891, 10.424, 8.102], [2.368, 1.115, 1.413], [0.08, 9.624, 5.555], [4.974, 1.162, 10.359], [7.193, 5.972, 1.75], [9.313, 7.282, 6.078], [2.332, 8.292, 0.521], [1.723, 3.723, 3.856], [10.383, 6.309, 1.788], [1.909, 8.756, 8.029], [2.171, 4.27, 0.934], [3.12, 6.335, 2.909], [5.183, 8.945, 8.842], [8.294, 8.143, 3.244], [1.187, 1.118, 4.491]]}}, "run_times": ["r²SCAN response to a field in our DFT code, 4 runs (99 to 102 atoms): 29 to 34 s each on one H100."]}